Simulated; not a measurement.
{"formula": "Li16Ta2ON8", "space_group": "R-3", "property": "Seebeck coefficient against doping and temperature", "of": {"carriers": "electrons"}, "method": {"name": "Boltzmann equation at a constant relaxation time, on HSE06's bands with spin–orbit coupling, as our own script fitted them to its levels and r²SCAN's", "program": "The DFT code and BoltzTraP2 26.3.1", "known_error": "In our only tests with gaps over 1 eV in r²SCAN, on three oxides and TiCoSb, whose gaps reach 2.2 eV, it fell short of all 14 measured coefficients, typically by a third. Our checks add no k-points between the lines that a note describes, so a value can occasionally be off by several times what they show, above all where many bands cross near an edge, as in a supercell."}, "notes": ["Each mass is that of one parabolic band with as many electrons and the same conductivity or Seebeck coefficient.", "The values without an axis are for grains of all orientations side by side.", "While one sign of carrier conducts, the coefficient depends on how the relaxation time changes with energy, and not on its length. The second set of values has scattering in proportion to the density of states, which in doped crystals missed measurements by more, nearly always falling short, and sometimes had the wrong sign.", "The highest power factor is sought among the dopings of 10¹⁷ to 10²¹ per cm³ that give the coefficient the carriers' own sign, and leave the Fermi level within 0.5 eV of the gap.", "Doping only moves the Fermi level in the static crystal's bands, which is crude at 10²¹ per cm³. Phonon drag and polarons are left out, and whether the crystal can be so doped or so heated isn't calculated.", "The remaining notes are on the crystal's structure and ground state.", "The gap in r²SCAN is typically 20 to 30% too narrow, by our tests."], "values": {"net_doping_per_cm3": [1e+18, 1e+19, 1e+20, 1e+21], "seebeck_coefficient_microvolt_per_K": {"300 K": [-551, -354, -169, -46], "600 K": [-640, -442, -248, -83], "900 K": [-687, -489, -293, -110]}, "seebeck_coefficient_with_scattering_by_density_of_states_microvolt_per_K": {"300 K": [-505, -309, -129, -19], "600 K": [-590, -392, -200, -43], "900 K": [-637, -439, -244, -68]}, "seebeck_coefficient_by_axis_microvolt_per_K": {"a": {"300 K": [-550, -353, -168, -44], "600 K": [-638, -440, -246, -79], "900 K": [-684, -486, -289, -107]}, "c": {"300 K": [-554, -357, -172, -50], "600 K": [-646, -448, -254, -91], "900 K": [-694, -496, -300, -117]}}, "conductivity_over_relaxation_time_1e18_per_ohm_m_s": {"300 K": [0.038, 0.38, 3.7, 32], "600 K": [0.035, 0.35, 3.5, 30], "900 K": [0.032, 0.32, 3.2, 27]}, "conductivity_over_relaxation_time_by_axis_1e18_per_ohm_m_s": {"a": {"300 K": [0.04, 0.4, 4.0, 33], "600 K": [0.037, 0.37, 3.7, 31], "900 K": [0.034, 0.34, 3.3, 28]}, "c": {"300 K": [0.033, 0.33, 3.2, 30], "600 K": [0.032, 0.32, 3.1, 29], "900 K": [0.03, 0.3, 2.9, 27]}}, "fermi_level_above_the_conduction_band_bottom_eV": {"300 K": [-0.1, -0.04, 0.04, 0.21], "600 K": [-0.26, -0.14, -0.01, 0.2], "900 K": [-0.44, -0.26, -0.07, 0.18]}, "conductivity_mass_in_electron_masses": {"300 K": [0.75, 0.75, 0.76, 0.87], "600 K": [0.79, 0.79, 0.81, 0.94], "900 K": [0.87, 0.87, 0.89, 1.0]}, "seebeck_mass_in_electron_masses": {"300 K": [1.6, 1.6, 1.6, 1.5], "600 K": [1.6, 1.6, 1.6, 1.4], "900 K": [1.5, 1.5, 1.5, 1.3]}, "highest_power_factor_over_relaxation_time_1e10_W_per_m_K2_s": {"300 K": 11, "600 K": 27, "900 K": 39}, "doping_at_that_power_factor_per_cm3": {"300 K": 2e+20, "600 K": 3e+20, "900 K": 5e+20}, "seebeck_coefficient_at_that_power_factor_microvolt_per_K": {"300 K": -134, "600 K": -154, "900 K": -168}, "gap_of_these_bands_eV": 4.5}, "structure": {"cell": {"a": 5.939, "c": 25.298}, "sites": [["Li", "6c", 0, 0, 0.0775], ["Li", "6c", 0, 0, 0.4174], ["Li", "18f", 0.0076, 0.3676, 0.3097], ["Li", "18f", 0.0239, 0.3898, 0.8085], ["Ta", "6c", 0, 0, 0.2494], ["O", "3a", 0, 0, 0], ["N", "6c", 0, 0, 0.3265], ["N", "18f", 0.0011, 0.3119, 0.2246]], "relaxed_in": "r²SCAN", "starting_structure": "a calculated one from the Materials Project"}, "ground_state": {"method": "r²SCAN", "program": "dft", "energy_above_hull_meV_per_atom": 0, "magnetic_order": "none"}, "notes_on_the_results": {"notes": ["The bands are r²SCAN's, corrected by a fit to HSE06's own levels at 34 k-points. Near the edges the fit misses a point that is left out of it by about 3 meV, on average.", "The bands have a gap of 4.50 eV, against a gap of 3.94 eV in r²SCAN with spin–orbit coupling.", "Within 0.3 eV of their bottom, the conduction bands have minima at the zone-boundary point k = (0, 0.5, 1) (3 valleys). Here k is in the reciprocal axes of the conventional cell. Valleys with a barrier of under 15 meV between them count as one. Where two bands cross, the interpolation can make the crossing look like a valley.", "The sums count the calculated bands' states within 1.2 eV of the band edges, with BoltzTraP2's limit on the Fermi function's argument (fd._FD_XMAX) set to 60. For the second set, our script finds the mean squared velocity at each energy in bins of 0.005 meV, on up to eight randomly shifted k-meshes.", "BoltzTraP2 interpolated the bands from 738 k-points that symmetry leaves distinct, and misses further points near the edges by about 1 meV. The crystal's lattice planes lie up to 8.4 Å apart, so each k-point near a band edge was put on a line of 16 across the zone, at right angles to those planes. As a check, the sums were repeated with lines of half as many, and with a Fourier series that is smoother from one line to the next, each time with other random shifts. That changes the given tables of Seebeck coefficients and conductivities by 1% or less, with a coefficient's size taken as at least 86 μV/K and at most 500."]}, "run_times": {"this_property": ["r²SCAN+SOC single point with band energies, 6 runs (27 atoms, 49 k-points): from 8 s (bands at 4 k-points) to 37 s (bands at 91 k-points) on 16 vCPUs (Intel Xeon), summing to 2.3 min.", "Gaussian-process model of a hybrid's correction to the bands, 3 runs: 1 to 2 s each on 4 vCPUs (AMD EPYC), summing to 5 s.", "HSE06+SOC single point with band energies, 2 runs (27 atoms, 16 k-points, light settings): 2.7 min (bands at 12 k-points) and 5.3 min (bands at 18 k-points) on 16 vCPUs (Intel Xeon).", "r²SCAN+SOC single point with band energies, 5 runs (27 atoms, 49 k-points): from 41 s (bands at 99 k-points) to 2.5 min (bands at 98 k-points) on 16 vCPUs (Intel Xeon), summing to 7.5 min.", "BoltzTraP2, band interpolation and Boltzmann transport, 3 runs (27 atoms, 14 bands): from 19 s (518 irreducible k-points) to 20 s (738 irreducible k-points) on 4 vCPUs (Intel Xeon), summing to 58 s.", "BoltzTraP2, band interpolation and search for valleys (27 atoms, 14 bands, 251 irreducible k-points): 3 s on 4 vCPUs (Intel Xeon).", "Together these used 4.8 vCPU-hours."]}}